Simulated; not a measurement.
{"formula": "IrSi2", "space_group": "Fm-3m", "property": "Bader charges", "method": {"name": "r²SCAN, with Bader's analysis of the density", "program": "our DFT code", "known_error": "In our tests on over 100 crystals, our DFT code's and VASP's mean charges of an element differed by 0.01 e in the median, and by about 0.3 e at most, in perchlorates, where our DFT code's match a calculation with all the electrons."}, "notes": ["A Bader charge is not an oxidation state: in a salt it's usually smaller, and in an alloy it also counts how the atoms share the space.", "Our own script averages the atoms' charges, and gives any maximum of the density on a bond between two like atoms of a non-metal or metalloid to those atoms.", "Electrons between the atoms, as in an electride, count as an atom's unless the density has a maximum there.", "The values leave out spin–orbit coupling."], "structure": {"cell": {"a": 5.677}, "sites": [["Ir", "4a", 0, 0, 0], ["Si", "8c", 0.25, 0.25, 0.25]], "relaxed_in": "r²SCAN", "starting_structure": "a calculated one from the Materials Project"}, "values": {"mean_charges_e": {"Ir": -2.19, "Si": 1.09}, "mean_basin_volumes_Å3": {"Ir": 23.3, "Si": 11.2}}, "ground_state": {"method": "r²SCAN", "program": "our DFT code", "energy_above_hull_meV_per_atom": 58, "magnetic_order": "none"}, "run_times": {"this_property": ["Our DFT code, r²SCAN single point with Bader charges (3 atoms, 17×17×17 k-mesh): 8 s on 4 vCPUs (AMD EPYC)."]}}